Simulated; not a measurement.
{"formula": "LaIr6Ge3Si", "space_group": "P-6m2", "property": "Bader charges", "method": {"name": "r²SCAN, with Bader's analysis of the density", "program": "our DFT code", "known_error": "In our tests on over 100 crystals, our DFT code's and VASP's mean charges of an element differed by 0.01 e in the median, and by about 0.3 e at most, in perchlorates, where our DFT code's match a calculation with all the electrons."}, "notes": ["A Bader charge is not an oxidation state: in a salt it's usually smaller, and in an alloy it also counts how the atoms share the space.", "Our own script averages the atoms' charges, and gives any maximum of the density on a bond between two like atoms of a non-metal or metalloid to those atoms.", "Electrons between the atoms, as in an electride, count as an atom's unless the density has a maximum there.", "The values leave out spin–orbit coupling."], "structure": {"cell": {"a": 7.14, "c": 3.914}, "sites": [["La", "1a", 0, 0, 0], ["Ir", "3j", 0.5296, 0.4704, 0], ["Ir", "3k", 0.2038, 0.7962, 0.5], ["Ge", "3k", 0.803, 0.197, 0.5], ["Si", "1c", "1/3", "2/3", 0]], "relaxed_in": "r²SCAN", "starting_structure": "a calculated one from the Open Quantum Materials Database"}, "values": {"mean_charges_e": {"La": 1.62, "Ir": -0.71, "Ge": 0.39, "Si": 1.5}, "mean_basin_volumes_Å3": {"La": 18.9, "Ir": 18.1, "Ge": 12.7, "Si": 7.3}}, "ground_state": {"method": "r²SCAN", "program": "our DFT code", "energy_above_hull_meV_per_atom": 0, "magnetic_order": "none"}, "run_times": {"this_property": ["Our DFT code, r²SCAN single point with Bader charges (11 atoms, 637 k-points): 66 s on 4 vCPUs (AMD EPYC)."]}}